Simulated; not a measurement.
{"formula": "CaAl4O7", "space_group": "C2/c", "property": "surface energy and band edges", "of": {"face": "(0 0 1)", "termination": "2 O, with O at 0.39 Å beneath it as cut"}, "method": {"name": "r²SCAN on a slab, with HSE06 for the band edges that are marked so", "program": "dft", "known_error": "In our tests on ten faces, ionisation energies were on average 0.4 eV off in HSE06 and 0.8 in r²SCAN, and up to 1.1 and 1.7 too low (MgO), and seven faces' affinities 0.3 and 0.4 eV off on average, and up to 0.9 and 1.2; the surface energy is untested."}, "notes": ["The band edges are the crystal's own, and leave out the face's states in the gap.", "The cut breaks 7.0 Al–O (1.75 to 1.81 Å) and 7.0 Ca–O (2.34 to 2.93 Å) bonds per nm², for the two new faces together.", "The slab is bare and stoichiometric. A learned potential (PET-OMat) chose its cut and starting positions, from which r²SCAN relaxed it, with its middle held. A reconstruction may have been missed.", "The remaining notes are on the crystal's structure and ground state.", "The gap in r²SCAN is typically 20 to 30% too narrow, by our tests."], "caution": "Some of these results are doubtful; see the notes after them.", "values": {"surface_energy_J_per_m2": 1.33, "ionisation_energy_eV": 8.0, "electron_affinity_eV": 3.23, "ionisation_energy_hse06_eV": 8.81, "electron_affinity_hse06_eV": 2.98, "gap_at_face_eV": 4.12, "filled_surface_states_above_valence_top_eV": 0.65, "tensile_surface_stress_averaged_over_directions_N_per_m": 0.0, "outer_atoms_move_out_from_slab_middle_A": {"O": {"least": -0.11, "greatest": 0.0}}}, "structure": {"cell": {"a": 12.856, "b": 8.875, "c": 5.449, "beta": 106.51}, "sites": [["Ca", "4e", 0, 0.1937, 0.25], ["Al", "8f", 0.1204, 0.4405, 0.7443], ["Al", "8f", 0.1632, 0.0861, 0.8038], ["O", "4e", 0, 0.468, 0.25], ["O", "8f", 0.1153, 0.0533, 0.0689], ["O", "8f", 0.1185, 0.2549, 0.6488], ["O", "8f", 0.1929, 0.4435, 0.0809]], "relaxed_in": "r²SCAN", "starting_structure": "a measured one from the Crystallography Open Database", "slab": {"atoms": 72, "thickness_A": 15.7, "surface_cell": {"a": 7.81, "b": 7.81, "gamma": 110.8}}}, "ground_state": {"method": "r²SCAN", "program": "dft", "energy_above_hull_meV_per_atom": 2, "magnetic_order": "none"}, "notes_on_the_results": {"notes": ["Relaxing forms new Al–O bonds of 1.79 Å in place of severed ones.", "It moves O atoms by up to 2.0 Å, so the values are of a face that has rearranged, and may no longer end as it was cut.", "The surface energy isn't converged with thickness: a thinner slab gives 1.79 J/m².", "The gap at the face isn't converged with thickness: a thinner slab's is at most 2.98 eV.", "The surface stress isn't converged with thickness: a thinner slab gives -0.6 N/m."]}, "run_times": {"this_property": ["The learned potential PET-OMat, first guess at the structure, which DFT may not use (24 atoms): 9 s on 4 vCPUs (Intel Xeon).", "The learned potential PET-OMat, screening and relaxations of candidate slabs, 3 runs (at most 128 atoms): from 2.3 min (1 face) to 8.3 min (15 faces) on 16 vCPUs (AMD EPYC), summing to 14 min.", "r²SCAN relaxation in a fixed cell, 6 runs (cell with vacuum): from 50 s (48 atoms, 9 k-points, 5 steps) to 7.0 min (72 atoms, 9 k-points, 33 steps) on 16 vCPUs, summing to 15 min.", "r²SCAN single point, 8 runs (cell with vacuum): from 9 s (48 atoms, 12 k-points) to 31 s (72 atoms, 9 k-points) on 16 vCPUs, summing to 2.4 min.", "r²SCAN single point, 4 runs: from 6 s (24 atoms, 45 k-points) to 16 s (48 atoms, 6 k-points, cell with vacuum) on 4 vCPUs (AMD EPYC), summing to 39 s.", "r²SCAN single point with band energies, 3 runs (72 atoms, cell with vacuum): from 52 s (12 k-points, bands at 29 k-points) to 2.1 min (9 k-points, bands at 20 k-points) on 16 vCPUs, summing to 4.5 min.", "r²SCAN single point with band energies, 2 runs (24 atoms, bands at 1 k-point): 6 s (30 k-points) and 7 s (36 k-points) on 4 vCPUs (AMD EPYC).", "HSE06 single point, 4 runs: from 60 s (24 atoms, 30 k-points) to 10 min (48 atoms, 4 k-points, cell with vacuum) on 16 vCPUs, summing to 21 min.", "Together these used 15 vCPU-hours.", "These runs were for 3 cuts of its faces together."]}}